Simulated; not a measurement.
{"formula": "Mo2Rh5Ir", "space_group": "Amm2", "property": "relaxed structure and formation energy", "method": {"name": "r²SCAN", "program": "dft", "known_error": "On alloys and other crystals with few anions or none in our tests, it missed measured formation enthalpies by 0.05 eV per atom and volumes by 1.5% on average. Its competing phases and elements may have used any of our builds. Put on one zero, their energies agreed within 0.13 meV per atom in nine of ten, but about one magnetic run in fifty ended in another state."}, "notes": ["A learned potential took the relaxation's first steps, and DFT finished it. No distortion of lower symmetry was looked for, except any that an order of spins or orbitals brings, so the crystal may be unstable against one.", "The values with spin–orbit coupling rest on a further run, with no atom moved. All the others leave it out.", "The hull is built from a list of measured and predicted phases of these elements, in the same method. Most of those were relaxed by a learned potential and then loosely by DFT, which in a few left the potential's cell as it was.", "In our tests the cohesive energies of 22 transition metals missed by 0.4 eV per atom on average, and a compound carries its elements' errors in proportion.", "The states at the Fermi level are averaged over about 0.1 eV.", "A label such as Mo1 counts that element's sites, in the structure's order.", "The formation energy is relative to bcc Mo, fcc Rh and fcc Ir.", "Our list of phases has no other structure of this formula, so none was compared."], "values": {"formation_energy_eV_per_atom": -0.284, "energy_above_hull_meV_per_atom": 0, "cohesive_energy_eV_per_atom": 5.98, "band_gap_eV": 0.0, "states_at_fermi_level_per_eV_per_atom": 0.78, "unenhanced_sommerfeld_coefficient_mJ_per_K2_per_mol_of_atoms": 1.84, "density_g_per_cm3": 13.26, "volume_Å3_per_atom": 14.06, "magnetic_order": "none", "formation_energy_with_spin_orbit_eV_per_atom": -0.283, "band_gap_with_spin_orbit_eV": 0.0, "states_at_fermi_level_with_spin_orbit_per_eV_per_atom": 0.78, "dimensions_of_bonding": 3, "is_polar": true, "nearest_neighbours_Å": {"Mo–Rh": 2.67, "Rh–Rh": 2.68, "Mo–Ir": 2.69}, "neighbours": {"Mo1": "2 Ir at 2.69 Å and 10 Rh (4 at 2.69, 4 at 2.73 and 2 at 2.74 Å) [anticuboctahedron]", "Mo2": "10 Rh at 2.67 to 2.74 Å and 2 Ir at 2.73 Å [anticuboctahedron]", "Rh1": "4 Mo (2 at 2.67 and 2 at 2.73 Å) and 8 Rh (4 at 2.69, 2 at 2.73 and 2 at 2.74 Å) [anticuboctahedron]", "Rh2": "6 Rh (2 at 2.68, 3 at 2.73 and 1 at 2.74 Å), 2 Ir at 2.69 Å and 4 Mo (2 at 2.69, 1 at 2.73 and 1 at 2.74 Å) [anticuboctahedron]", "Rh3": "6 Rh (2 at 2.68, 2 at 2.69 and 2 at 2.73 Å), 4 Mo (2 at 2.69, 1 at 2.73 and 1 at 2.74 Å) and 2 Ir at 2.73 and 2.74 Å [anticuboctahedron]", "Ir": "4 Mo (2 at 2.69 and 2 at 2.73 Å) and 8 Rh (4 at 2.69, 2 at 2.73 and 2 at 2.74 Å) [anticuboctahedron]"}, "shortest_distances_of_other_pairs_Å": {"Mo–Mo": 3.82}, "lowest_mixture_of_other_formulas": [{"formula": "MoRh3", "space_group": "P6_3/mmc", "share_of_atoms": 0.5, "formation_energy_eV_per_atom": -0.262, "structure_is_from": "the Materials Project"}, {"formula": "MoRh2Ir", "space_group": "Ama2", "share_of_atoms": 0.5, "formation_energy_eV_per_atom": -0.305, "structure_is_from": "OQMD"}], "energy_above_that_mixture_meV_per_atom": 0}, "structure": {"cell": {"a": 4.346, "b": 5.46, "c": 9.482}, "sites": [["Mo", "2a", 0, 0, 0], ["Mo", "2b", 0.5, 0, 0.3351], ["Rh", "2a", 0, 0, 0.4996], ["Rh", "4d", 0, 0.2498, 0.2498], ["Rh", "4e", 0.5, 0.2497, 0.0845], ["Ir", "2b", 0.5, 0, 0.8334]], "relaxed_in": "r²SCAN", "before_relaxation": {"source": "a calculated one from the Open Quantum Materials Database", "space_group": "Amm2", "cell": {"a": 4.383, "b": 5.502, "c": 9.535}, "sites": [["Mo", "2a", 0, 0, 0], ["Mo", "2b", 0.5, 0, 0.3335], ["Rh", "2a", 0, 0, 0.5], ["Rh", "4d", 0, 0.25, 0.25], ["Rh", "4e", 0.5, 0.25, 0.0835], ["Ir", "2b", 0.5, 0, 0.8333]]}}, "notes_on_the_results": {"notes": ["The relaxed crystal is itself among the listed phases, one from OQMD.", "No lower state came from starting with parallel or opposed spins."]}, "run_times": {"relaxation_and_ground_state": ["The learned potential PET-MAD, first guess at the structure, which DFT may not use (8 atoms): 9 s on 4 vCPUs (Intel Xeon).", "r²SCAN single point, 11 runs (8 atoms): from 11 s (300 k-points, light settings) to 30 s (864 k-points) on 4 vCPUs (AMD EPYC), summing to 3.6 min.", "r²SCAN relaxation, 2 runs (8 atoms): 10 s (320 k-points, 5 steps) and 16 s (864 k-points, 4 steps) on 16 vCPUs (AMD EPYC).", "r²SCAN single point with band energies (8 atoms, 441 k-points, bands at 317 k-points): 17 s on 16 vCPUs (AMD EPYC).", "r²SCAN single point with density of states (8 atoms, 189 k-points, 1,512-point k-mesh for the density of states): 30 s on 4 vCPUs (AMD EPYC).", "r²SCAN+SOC single point with density of states (8 atoms, 189 k-points, 1,512-point k-mesh for the density of states): 35 s on 16 vCPUs (AMD EPYC).", "Together these used 38 vCPU-minutes."]}}